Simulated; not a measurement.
{"formula": "CaRuZn", "space_group": "Imma", "property": "Mössbauer parameters", "of": {"nucleus": "99Ru"}, "method": {"name": "r²SCAN", "program": "dft", "known_error": "In our tests its isomer shifts missed 11 measured ones by 0.06 mm/s on average, of a range of 1.9."}, "notes": ["The parameters are for atoms at rest. Velocities are for the γ ray of 89.4 keV. The coupling is eQVzz, for the excited level's tabulated quadrupole moment Q of +231 mb (Stone, IAEA, INDC(NDS)-0833, 2021).", "The isomer shift is against Ru metal, from the density at the nucleus by a straight line that is fitted to the measured shifts of 11 sites. Four of those are complex ions, which we calculated in salts of our own choice. We haven't compared this nucleus's calculated couplings with measured ones."], "values": {"sites": {"Ru": {"isomer_shift_mm_per_s": -0.08, "quadrupole_coupling_mm_per_s": 0.62, "Vzz_1e21_V_per_m2": 8.04, "asymmetry": 0.27, "Vzz_axis": "at 22° to its shortest bond (to Ru)"}}}, "structure": {"cell": {"a": 5.154, "b": 5.453, "c": 7.675}, "sites": [["Ca", "4e", 0, 0.25, 0.617], ["Ru", "4c", 0.25, 0.25, 0.25], ["Zn", "4a", 0, 0, 0]], "relaxed_in": "r²SCAN", "starting_structure": "a calculated one from the Alexandria database"}, "ground_state": {"method": "r²SCAN", "program": "dft", "energy_above_hull_meV_per_atom": 0, "magnetic_order": "none"}, "notes_on_the_results": {"notes": ["By Löwdin's projections, Ru's d orbitals hold 7.62 electrons, and dxy + dx²−y² − (dxz + dyz)/2 − dz² is +0.25, with z along the axis of Vzz. These counts move charge from anions to cations, so they compare only between sites with like neighbours, and to about 0.03 electron. A positive imbalance makes Vzz more positive, but uneven p orbitals, which aren't counted, often outweigh it."]}, "run_times": {"this_property": ["r²SCAN single point with electric field gradients (6 atoms, 3,888 k-points): 19 s on 16 vCPUs (AMD EPYC).", "r²SCAN single point with electric field gradients (6 atoms, 1,728 k-points): 25 s on 4 vCPUs (AMD EPYC).", "r²SCAN single point (6 atoms, 10×10×10 k-mesh): 31 s on 4 vCPUs (AMD EPYC).", "Together these used 8.8 vCPU-minutes."]}}